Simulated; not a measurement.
{"formula": "PdSe2O5", "space_group": "C2/c", "property": "large polarons", "method": {"name": "r²SCAN+rVV10, by Fröhlich's model and Feynman's solution of it, from the band masses, the Born charges and the vibrations at Γ, with the response to a field in r²SCAN", "program": "dft", "known_error": "In our tests on six simple semiconductors and halides, the electrons' coupling lay within 20% of the value that follows from measurements in five (listed by Devreese, arXiv:cond-mat/0004497) and was half of it in CuCl (whose measured phonon we took from memory), and holes, edges of d or f bands and compounds of Pb, Bi or Po weren't tested."}, "notes": ["Spin–orbit coupling is left out. Where an edge is made of the levels of Se, other than s levels, it can change that carrier's mass severalfold, and the other values change with the mass.", "Masses are in electron masses, at the polar phonons' energy from each band edge, and α is the Fröhlich coupling. The model leaves out short-range forces, which can trap a carrier whatever its α.", "Here k is in the reciprocal vectors of the cell that is given.", "The remaining notes are on the crystal's structure and ground state.", "In our tests on compounds of Rh, Ir, Pd, Pt or Au with oxygen or a halogen, the gap in r²SCAN+rVV10 was typically 30 to 50% narrower than HSE06's, which may itself be too wide."], "caution": "Some of these results are doubtful; see the notes after them.", "values": {"electron_frohlich_coupling": 2.7, "electron_polaron_binding_meV": 140, "electron_polaron_mass_m_e": 5.0, "hole_frohlich_coupling": 3.23, "hole_polaron_binding_meV": 170, "hole_polaron_mass_m_e": null, "mean_longitudinal_polar_phonon_meV": 51}, "structure": {"cell": {"a": 12.172, "b": 5.598, "c": 7.065, "beta": 107.59}, "sites": [["Pd", "4a", 0, 0, 0], ["Se", "8f", 0.1397, 0.4115, 0.3208], ["O", "4e", 0, 0.5509, 0.25], ["O", "8f", 0.1296, 0.2299, 0.1266], ["O", "8f", 0.1292, 0.2314, 0.5076]], "relaxed_in": "r²SCAN+rVV10", "starting_structure": "a measured one from the Crystallography Open Database"}, "ground_state": {"method": "r²SCAN+rVV10", "program": "dft", "energy_above_hull_meV_per_atom": 0, "magnetic_order": "none"}, "notes_on_the_results": {"notes": ["ε∞ is 4.38 and ε₀ is 6.96, and 1/ε∞ − 1/ε₀, as a mean over directions, is 0.0837. The longitudinal polar modes that screen most lie between 14 and 103 meV. One mean stands for them only roughly.", "Electrons, at a point near k = (0.09, 0.48, 0): the conductivity mass is 2.3, and α uses ⟨√m⟩² = 3.1. Summed over the polar modes, α is 2.70, and with a mean phonon of 50 meV the length √(ħ/2mω) is 5.0 Å. The polaron is bound by 140 meV, and its mass is 5.0. With the band's anisotropy, the coupling adds to the polaron's mass, to first order, as α = 3.63 would in a round band. By direction and band, the masses run from about 1.5 to 54 or more, so one mass stands for them only roughly. So heavy a carrier, with so short a length, may really be a small polaron, which this model doesn't describe. The band is no ellipsoid, and by a rough estimate its warping could change the polaron's mass by a tenth to a fifth.", "Holes, at the zone-boundary point k = (0.5, 0.5, 0): the conductivity mass is 2.5, and α uses ⟨√m⟩² = 4.7. Summed over the polar modes, α is 3.23, and with a mean phonon of 50 meV the length √(ħ/2mω) is 4.0 Å. The polaron is bound by 170 meV, and its mass is 10. With the band's anisotropy, the coupling adds to the polaron's mass, to first order, as α = 5.75 would in a round band. By direction and band, the masses run from about 0.92 to 390 or more, so one mass stands for them only roughly. The polaron's mass counts as no value, since at so strong a coupling it rises steeply with any error in α, and the carrier may trap itself.", "Each band within 0.12 eV of an edge is calculated out to 0.4 Å⁻¹ from it, and interpolated smoothly between the calculated directions. The conductivity mass is from the carriers' mean squared speed in those bands, by Boltzmann's weights. Their kT is set to two fifths of the phonons' energy, so that a parabolic band's current would be carried at that energy.", "For the coupling and the range of masses, a band is taken as a parabola in each direction, which understates α and the polaron's mass where it flattens further out. Where it doesn't reach the phonons' energy, the parabola is fitted where it comes nearest to that, and is rough. In the coupling, a split-off band counts by its Boltzmann factor at 300 K, or is left out if it's over 0.04 eV away and flat in some direction. A polaron's mass is the conductivity mass times the factor that Feynman's whole solution gives for the ellipsoid that best fits its band.", "With so narrow a calculated gap, ε∞ and a light band's mass can be far off, and the polarons' values with them."]}, "run_times": {"this_property": ["r²SCAN+rVV10 finite-difference Γ-point phonons with their ground state (16 atoms, 120 k-points): 3.3 min on 16 vCPUs (AMD EPYC).", "r²SCAN DFPT permittivity and Born charges with their ground state (16 atoms, 120 k-points, further k-points of its own for the field's response): 45 s on 16 vCPUs (AMD EPYC).", "r²SCAN+rVV10 single point with band energies, 3 runs (16 atoms, 48 k-points): from 9 s (bands at 189 k-points) to 78 s (bands at 583 k-points) on 16 vCPUs, summing to 1.7 min.", "r²SCAN+rVV10 single point with band energies (16 atoms, 48 k-points, bands at 1 k-point): 8 s on 4 vCPUs (AMD EPYC).", "Together these used 93 vCPU-minutes."]}}